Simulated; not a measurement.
{"formula": "Al2S3", "space_group": "I4_1/amd", "property": "point defect", "of": {"defect": "interstitial H"}, "method": {"name": "HSE06 supercell at one k-point, with the atoms held where r²SCAN left them after a search in PBEsol, and corrected for its size", "program": "VASP 6.6.1, with our DFT code for the band gap and the permittivities, and pydefect 0.10.1 for the correction", "known_error": "Hydrogen's levels were 0.09 eV from measured ones on average in eight semiconductors."}, "notes": ["Charges from +1 to −1 were calculated, in a supercell of 80 atoms whose images lie 10.0 Å apart. There, at one mean-value k-point, away from Γ, VASP relaxed twelve defect structures with PBEsol, and then, with r²SCAN, the best at each charge that the defect held. A relaxation stops, often at its first step in the second functional, once it is predicted to gain under 4 meV more in the first or 8 meV in the second, and that gain is counted. One that runs out of steps may have up to 50 meV left. The size correction (after Kumagai and Oba) uses a static permittivity of 10.2 to 10.7 by axis.", "Only its likeliest places were calculated, so a lower one may have been missed. Only the nearest neighbours are listed, so longer bonds may be left out.", "The remaining notes are on the crystal's structure and ground state.", "The gap in r²SCAN is typically 20 to 30% too narrow, by our tests."], "caution": "Some of these results are doubtful; see the notes after them.", "values": {"host_band_gap_eV": 2.59, "stable_charges": [1, -1], "transition_levels": [{"charges": "+1/-1", "above_valence_band_eV": 2.07, "below_conduction_band_eV": 0.52}]}, "structure": {"origin_choice": 2, "cell": {"a": 7.049, "c": 29.966}, "sites": [["Al", "8c", 0, 0, 0], ["Al", "8e", 0, 0.25, 0.2047], ["Al", "16h", 0, 0.0204, 0.6683], ["S", "16h", 0, 0.0072, 0.7496], ["S", "16h", 0, 0.013, 0.078], ["S", "16h", 0, 0.0192, 0.4131]], "relaxed_in": "r²SCAN", "starting_structure": "a calculated one from the Materials Project"}, "ground_state": {"method": "r²SCAN", "program": "our DFT code", "energy_above_hull_meV_per_atom": 0, "magnetic_order": "none"}, "notes_on_the_results": {"notes": ["VASP then ran HSE06 on three of the defect's structures and on the perfect cell, with the atoms held. Those are the states that were stable in r²SCAN or might become so, and the hybrid hasn't tested any other charge. The valence-band top is the perfect cell's highest level, moved by r²SCAN's step from its k-point to the true top, and the gap of 2.6 eV is HSE06's by our DFT code.", "As the Fermi level rises through the gap, the defect's charge goes from +1 to −1. (+1/−1) lies 2.07 eV above the valence-band top and 0.52 eV below the conduction-band bottom. It takes more than one electron at once (negative U), and there the charge 0 lies 0.47 eV higher by a hydrogen-like estimate.", "Counting from the valence-band top, the study from r²SCAN's energies, in the same gap, has (+1/−1) at 2.08 eV.", "At a charge of +1, it has 1 S at 1.37 Å. At a charge of −1, it has 1 Al at 1.60 Å.", "HSE06 often makes so wide a gap too narrow, by a few tenths of an eV or, in the widest, by over 2 eV, so levels may lie further from one edge or both than is given, and one just inside the true gap may be missed."]}, "run_times": {"this_property": ["Our DFT code, r²SCAN single point (40 atoms, 25 k-points): 17 s on 4 vCPUs (AMD EPYC).", "Our DFT code, HSE06 single point with band energies (40 atoms, 25 k-points, bands at 1 k-point): 2.5 min on 32 vCPUs (AMD EPYC).", "Our DFT code, r²SCAN single point with band energies (40 atoms, 25 k-points, bands at 4 k-points): 9 s on 16 vCPUs (AMD EPYC).", "Our DFT code, r²SCAN DFPT Γ-point phonons, permittivity and Born charges with their ground state (40 atoms, 25 k-points, further k-points of its own for the field's response): 2.0 min on 16 vCPUs (AMD EPYC).", "pydefect, finite-size charge corrections, 14 runs: 2 to 5 s each on 4 vCPUs, summing to 40 s.", "Its runs, timed or not, include those on the perfect crystal, and the semilocal search for the defect's structures."]}}